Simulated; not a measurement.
{"formula": "LaAu3Al7", "space_group": "R-3c", "property": "optical response and colour of a metal", "method": {"name": "r²SCAN", "program": "dft", "known_error": "In our tests on 21 metals, its reflectance near 633 nm missed the measured one by 4 percentage points in the median, but by 19 to 28 in copper, TiN and AuAl₂, and in an earlier test by 38 in VN."}, "notes": ["The spectrum is that of independent particles, without local fields or spin–orbit coupling. The free electrons' damping isn't calculated, but taken as 0.1 eV. The transitions between bands are smeared by 0.1 eV, and their lifetimes, which would smooth peaks and dips, are left out.", "A reflectance is a flat surface's at normal incidence, and the colour is that of its mirror reflection in daylight. They and ε are means over polarisations. The film is free-standing and has that mean ε, and the sunlight is AM1.5G. The sphere is far smaller than the wavelength, and a value for a range is a mean over photon energy.", "r²SCAN puts the filled d bands of Au too high, so any transitions from them begin too low, in a true metal by some tenths of an eV. r²SCAN misplaces the f levels of La, so the transitions from or to them are unreliable.", "The lowest plasmon is taken as the first energy at which ε₁ rises through zero with an ε₂ under 2, or under 5 if that zero is sharp. The strongest peak of energy loss can lie far higher. Over 8 eV ε₁ often grazes zero, so the plasmon can be many eV wide, and another zero could have counted. Its energy hasn't been tested against measurement."], "structure": {"cell": {"a": 8.153, "c": 21.215}, "sites": [["La", "6b", 0, 0, 0], ["Au", "18e", 0.3208, 0, 0.25], ["Al", "6a", 0, 0, 0.25], ["Al", "36f", 0.0096, 0.2031, 0.1372]], "relaxed_in": "r²SCAN", "starting_structure": "a guess, made by putting other elements into another crystal's structure, and relaxing or resizing it with learned potentials"}, "values": {"unscreened_plasma_energy_of_free_electrons_eV": 3.47, "least_unscreened_plasma_energy_over_polarisations_eV": 2.15, "polarisation_of_plasmon_and_onset": "across c", "lowest_plasmon_eV": 14.74, "interband_onset_eV": null, "reflectance_percent": {"450 nm": 58, "550 nm": 59, "633 nm": 60, "650 nm": 60}, "permittivity_at_633_nm": {"ε1": 2.2, "ε2": 32}, "interband_ε2": {"0.5 eV": 24, "0.75 eV": 19, "1 eV": 29, "1.25 eV": 36, "1.5 eV": 34, "2 eV": 31, "3 eV": 20, "5 eV": 7.0}, "colour_CIELAB": {"L*": 81, "a*": 1, "b*": 0, "C*": 1}, "sunlight_absorbed_by_an_opaque_piece_percent": 42, "daylight_through_a_10_nm_film_percent": 15, "width_of_hyperbolic_range_eV": 0.0, "absorption_of_a_small_sphere_in_water_um2_per_um3": {"400 to 700 nm": 10, "700 to 1350 nm": 3.1}, "mean_interband_ε2_from_800_to_2500_nm": 28}, "ground_state": {"method": "r²SCAN", "program": "dft", "energy_above_hull_meV_per_atom": 31, "magnetic_order": "none"}, "notes_on_the_results": {"notes": ["The free electrons' plasma energy is 3.47 eV (4.0 across c and 2.2 along c). The plasmon is given for light polarised across c, where the crystal conducts best. That polarisation's ε₁ first rises through zero at 0.69 eV, but with an ε₂ of 27 that is too damped to count as a plasmon. The lowest zero that is sharp, or has little loss, is the plasmon at 14.74 eV.", "Up to 8 eV, the mean ε₂ of the transitions between bands has a local peak of 36 at 1.3 eV. For light polarised across c, the ε₂ of the transitions between bands is already over 1 at 0.3 eV, the lowest energy that is looked at, so no onset is given. A clear window, in which it stays under 1 just above the plasmon, is looked for only where the plasmon lies under 5 eV.", "At 633 nm, by axis, ε is −1.6 + 33i across c and 9.9 + 29i along c. Depending on the polarisation, it reflects 62% across c and 56% along c, a contrast of 7 points by the unrounded values.", "The absorption of a small sphere of it in water has no strong, clear peak between 0.5 and 5 eV, but rises to 63 μm² per μm³ by 5 eV. The sphere's plasmon needs ε₁ near −3.5 and a small ε₂.", "From 1.91 eV to 2.97 eV, ε₁ is negative for one polarisation and positive for another, and that is the widest of several such stretches. But to count as hyperbolic it has to be larger in size than ε₂ in both, and no such range is 0.05 eV wide. Within that stretch it comes nearest at 2.68 eV, where ε is −6.0 + 21i across c and 5.5 + 25i along c."]}, "run_times": {"this_property": ["r²SCAN single point with independent-particle optics (22 atoms, 162 k-points, 81-point k-mesh for the optics, 232 bands, k·p interpolation between the k-points): 59 s on 16 vCPUs (AMD EPYC)."]}}